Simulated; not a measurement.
{"formula": "Ca2Pd2In3", "space_group": "C2/m", "property": "orbital make-up of the electronic states", "method": {"name": "r²SCAN, with Löwdin's projections of the states", "program": "our DFT code", "known_error": "In our tests on 61 crystals, our DFT code and VASP agreed within 0.05 eV on a centre and 1 point on a share nine times in ten, but another choice of orbitals often changes a share by 10 to 60% of itself, and typically moves a centre by 0.1 eV, or by 0.3 for an early metal's d and 0.7 for a metal's p."}, "notes": ["Our DFT code projects the states on free atoms' orbitals, made orthogonal by Löwdin's method, and our own script averages over energy, so counts and shares are approximate.", "A shell's centre is the mean energy of the middle 80% of its filled states, over all its element's atoms, and its marks are the means around their 10% and 90% points. Its count includes its share of the bonds, so a formally empty shell has one too.", "Energies are from the Fermi level, and states are counted down to −12 eV, or −17 for In 5s and In 5p. A shell may have gaps between its marks, so its centre is a mean and needn't be a level. Weight in a distant band can pull a mark far out, and the centre too.", "Densities of states are of both spins, and are converged to about 5%, except beside narrow peaks and in dips. Those at the Fermi level are averaged over about 0.1 eV, so beside a steep edge they take in its tail.", "The rest of the states lies in shells that aren't named, such as most elements' outer s, or in no orbital, as between the atoms. Most metals' empty p shells aren't projected on, so their neighbours' counts and shares take in part of that weight.", "The empty d shell of Ca is projected on for the shares, and not for the counts.", "The d shell of Ca is wide enough to take in part of the neighbours' states, so its weight at the Fermi level can be too high.", "These states are calculated without spin–orbit coupling, which would split In 5p."], "structure": {"cell": {"a": 10.432, "b": 4.471, "c": 7.533, "beta": 114.03}, "sites": [["Ca", "4i", 0.355, 0, 0.2188], ["Pd", "4i", 0.3687, 0, 0.7986], ["In", "2a", 0, 0, 0], ["In", "4i", 0.1342, 0, 0.4483]], "relaxed_in": "r²SCAN", "starting_structure": "a calculated one from the Alexandria database"}, "values": {"filled_shells": {"Pd 4d": {"electrons_per_atom": 9.4, "centre_eV": -3.22, "lower_mark_eV": -4.2, "upper_mark_eV": -2.3}, "In 5s": {"electrons_per_atom": 1.2, "centre_eV": -5.77, "lower_mark_eV": -8.0, "upper_mark_eV": -1.5}, "In 5p": {"electrons_per_atom": 2.4, "centre_eV": -2.65, "lower_mark_eV": -6.2, "upper_mark_eV": -0.4}}, "states_at_the_fermi_level_per_eV_per_atom": 0.38, "mean_states_per_eV_per_atom_in_ranges_from_the_fermi_level": {"−1.5 to 0 eV": 0.41, "−0.3 to 0 eV": 0.43, "0 to 0.3 eV": 0.41, "0 to 1.5 eV": 0.44}, "shares_at_the_fermi_level_percent": {"In 5p": 51, "Ca 3d": 21, "Pd 4d": 11, "In 5s": 5, "the rest": 12}, "states_at_the_fermi_level_per_eV_per_atom_of_its_element": {"Ca 3d": 0.28, "Pd 4d": 0.15, "In 5s": 0.043, "In 5p": 0.45}}, "ground_state": {"method": "r²SCAN", "program": "our DFT code", "energy_above_hull_meV_per_atom": 35, "magnetic_order": "none"}, "notes_on_the_results": {"notes": ["Within 1.5 eV of the Fermi level the density of states, per eV and atom and averaged over about 0.1 eV, is highest (0.48) at +0.90 eV. Within 1.5 eV of the Fermi level it is lowest (0.36) at −0.75 eV."]}, "run_times": {"this_property": ["Our DFT code, r²SCAN single point with density of states, 2 runs (7 atoms, 405 k-points, 2,560-point k-mesh for the density of states): 33 to 38 s each on 16 vCPUs (AMD EPYC).", "Of these, the runs added for the analysis of the shells (methods run: r²SCAN) used 10 vCPU-minutes.", "Of these, the runs added for the analysis of the Fermi level (methods run: r²SCAN) used 8.8 vCPU-minutes.", "A calculation may also rest on runs that weren't added for it."]}}